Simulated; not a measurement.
{"formula": "BaSr2SnCl8", "space_group": "Pmmm", "property": "electric field gradients and quadrupole couplings", "method": {"name": "r²SCAN+rVV10", "program": "dft", "known_error": "In our tests on 74 crystals, 83 quadrupole couplings of various elements lay typically 10% from the measured ones, and within 25% four times in five, though small ones can be far off."}, "notes": ["The gradients are for atoms at rest. Vzz is the tensor's principal value of largest size. A coupling is the size of eQVzz/h, for the isotope's tabulated quadrupole moment Q (Stone, IAEA, INDC(NDS)-0833, 2021). A site's number counts its element's sites in the structure's order.", "Spin–orbit coupling is left out, which can move the gradients at and beside Sn. In our tests it moved some heavy elements' by next to nothing, and Bi's in Bi₂Se₃ by over half.", "The remaining notes are on the crystal's structure and ground state.", "The gap of a halide in r²SCAN+rVV10 is typically 25 to 35% too narrow, by our tests."], "structure": {"cell": {"a": 4.986, "b": 7.024, "c": 9.854}, "sites": [["Ba", "1a", 0, 0, 0], ["Sr", "2t", 0.5, 0.5, 0.2565], ["Sn", "1c", 0, 0, 0.5], ["Cl", "2o", 0.5, 0.2621, 0], ["Cl", "2p", 0.5, 0.2441, 0.5], ["Cl", "4u", 0, 0.255, 0.2604]], "relaxed_in": "r²SCAN+rVV10", "starting_structure": "a calculated one from the Alexandria database"}, "values": {"sites": {"Ba": {"Vzz_1e21_V_per_m2": 0.62, "asymmetry": 0.2, "isotope": "137Ba", "quadrupole_coupling_size_MHz": 3.52, "highest_NQR_line_MHz": 1.77}, "Sr": {"Vzz_1e21_V_per_m2": -0.33, "asymmetry": 0.21, "isotope": "87Sr", "quadrupole_coupling_size_MHz": 2.44, "highest_NQR_line_MHz": 0.404}, "Sn": {"Vzz_1e21_V_per_m2": 1.38, "asymmetry": 0.37}, "Cl1": {"Vzz_1e21_V_per_m2": 1.22, "asymmetry": 0.02, "Vzz_axis": "along c", "isotope": "35Cl", "quadrupole_coupling_size_MHz": 2.4, "highest_NQR_line_MHz": 1.2}, "Cl2": {"Vzz_1e21_V_per_m2": -2.35, "asymmetry": 0.54, "Vzz_axis": "along c", "isotope": "35Cl", "quadrupole_coupling_size_MHz": 4.64, "highest_NQR_line_MHz": 2.43}, "Cl3": {"Vzz_1e21_V_per_m2": 2.91, "asymmetry": 0.4, "Vzz_axis": "towards a neighbouring Sn", "isotope": "35Cl", "quadrupole_coupling_size_MHz": 5.74, "highest_NQR_line_MHz": 2.95}}}, "ground_state": {"method": "r²SCAN+rVV10", "program": "dft", "energy_above_hull_meV_per_atom": 35, "magnetic_order": "none"}, "notes_on_the_results": {"notes": ["By Löwdin's projections, Cl1's p orbital along the axis of Vzz holds 1.83 electrons, and the two across it 1.83 each on average; Cl2's p orbital along the axis of Vzz holds 1.86 electrons, and the two across it 1.81 each on average; Cl3's p orbital along the axis of Vzz holds 1.79 electrons, and the two across it 1.85 each on average. These counts move charge from anions to cations, so they compare only between sites with like neighbours, and to about 0.03 electron. In our tests an imbalance of under 0.2 electron followed the gradient poorly.", "The remaining notes are on the crystal's structure and ground state.", "The crystal's relaxation began in space group P2/m with 12 atoms in the primitive cell, and ended within 0.03 Å of the higher symmetry of space group Pmmm."]}, "run_times": {"this_property": ["r²SCAN+rVV10 single point with electric field gradients (12 atoms, 108 k-points): 14 s on 16 vCPUs (Intel Xeon).", "r²SCAN+rVV10 single point (12 atoms, 108 k-points): 13 s on 16 vCPUs (Intel Xeon).", "Together these used 7.2 vCPU-minutes."]}}